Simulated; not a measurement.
{"material": "amorphous SiO₂/largely crystalline HfO₂ with an oxide layer of 75% Ga and 25% Sm", "family": "dipole layers between amorphous silica and largely crystalline hafnia", "design": {"dopant": "Ga", "codopant": "Sm", "share": 25}, "added_cations_1e14_per_cm2": {"Ga": 5.44, "Sm": 1.81}, "method": "Learned potentials made this structure. NEP89 quenched the two films, and PET-MAD relaxed them, and then, with every mass set to 25 u, melted the middle of the stack at 5000 K, held it at 3200 K for 4.5 ps, cooled it to 1400 K in 9 ps and then to 100 K, and relaxed it. r²SCAN in our DFT code at 500 eV (PAW, Γ point, dipole correction) then relaxed it for up to 12 steps, towards 0.12 eV/Å. Atoms tagged 0 stayed where the potentials put them, and those tagged 2 moved as one body. The undoped stacks' and crystalline oxides' values were calculated beforehand in our DFT code, with the same PAW files. A threshold shift is the vacuum step of a blank, which is the same stack with a layer of HfO₂, less this stack's. The learned potential is poor for open 4f shells, so it melted Y in place of Sm, and only the DFT relaxation tells the two apart. There Sm is trivalent, with its 4f electrons held in the core, so their levels are left out of the gap.", "check_against_measurements": "This method missed its check: for six elements, differences between mean shifts were 0.32 V off, where 0.25 was allowed and predicting no change gives 0.44. That supports a large change's direction, and not its size. The other quantities are unchecked. No measured shift was compared for Ga. No measured shift was compared for Sm.", "limits": "There is no silicon channel, gate metal or fixed charge, and the layer was put at the interface by hand. The potentials have no explicit long-range electrostatics. PET-MAD's energies favour large dipoles more than r²SCAN's do, so it probably exaggerates differences between layers. The slab's free faces can set its gap. The melt's height is fixed by an assumed volume for each oxide, which the added thickness mostly repeats.", "note": "This is one small glass. Its step scatters from glass to glass by 0.6 to 1.2 V, depending on the layer, so only the mean of many is a prediction. A state's shares are as our DFT code divides it among the atoms, and another division would give other shares.", "caution": "Some of these results are doubtful; see the notes after them.", "zero_of_the_shifts": "The blank only adds HfO₂ to HfO₂, which should shift nothing, yet its vacuum step lies 0.26 ± 0.05 V from that of the stack with no layer, for an unknown cause. So the zero of these shifts is unsure by about that much, and those from the blank were mostly more negative than the measured ones. This layer's mean shift is negative from the blank and positive from the stack with no layer, so the calculation doesn't show which way it moves a threshold.", "threshold_shift_of_all_cells_V": {"mean": -0.118, "standard_error": 0.086, "cells": 127, "mean_from_the_stack_with_no_layer": 0.145}, "r2SCAN": {"vacuum_step_hafnia_less_silica_eV": -1.162, "slab_gap_eV": 3.782, "highest_filled_state_shares": {"O": 0.95, "Si": 0.0, "Hf": 0.05, "Ga": 0.0, "Sm": 0.0}, "lowest_empty_state_shares": {"O": 0.41, "Si": 0.0, "Hf": 0.54, "Ga": 0.02, "Sm": 0.03}, "threshold_shift_V": 0.186, "largest_force_left_eV_per_angstrom": 0.111, "dopants": {"Ga": {"effective_coordination_number": 3.94, "oxygen_bond_angstrom": 1.848, "share_of_its_oxygens_on_Si": 0.4, "share_of_its_oxygens_on_Hf": 0.65}, "Sm": {"effective_coordination_number": 5.74, "oxygen_bond_angstrom": 2.324, "share_of_its_oxygens_on_Si": 0.25, "share_of_its_oxygens_on_Hf": 0.67}}, "Si_O_Si_bridges": 42, "oxygens_on_one_Si": 12, "O_O_bonds": 0}, "structure_from_the_learned_potentials": {"cell_angstrom": [10.5, 10.5, 29.0], "elements": "O O O O O O Si O Si Si Si O O O O O Si Si Si O O O O O O Si Si Si O O O Si O O O O Si O O O O Si O O O O Si Si O O Si Si O O Si O O O O O Si Si Si Si O O O Si O O O Si O O Hf O O Hf O Hf O O O Hf O Hf O O O O Hf O Hf Hf Hf Hf O O O O O O Hf O O O Hf O Hf O O O O Hf O O Hf Hf O O O Hf O O Hf O Hf O O O Hf Hf O O O Hf Hf O O O O Hf O O O O O Ga Sm O O O O Ga O Sm O Ga Ga O Ga Ga O O", "tags": "10111001101101000101001001100010000101111001000010001111001111100101010121112212222122111221211121121122211112112222121221122112211122122111222111111111111111111111", "positions_angstrom": [[7.817, 2.393, 10.122], [5.072, 6.774, 6.536], [7.929, 6.543, 11.861], [7.832, 2.432, 12.71], [10.176, 5.268, 12.545], [7.881, 7.636, 6.198], [1.552, 8.604, 6.541], [5.501, 6.831, 12.788], [3.078, 5.534, 9.746], [4.148, 9.952, 6.374], [7.295, 8.782, 9.603], [3.975, 6.506, 10.68], [2.979, 3.093, 6.443], [5.758, 3.626, 11.363], [3.766, 5.393, 8.266], [9.77, 1.144, 8.63], [4.413, 2.364, 6.674], [4.386, 10.058, 14.736], [8.202, 1.289, 9.034], [3.228, 4.025, 10.373], [1.189, 4.68, 8.025], [5.832, 3.13, 6.366], [4.292, 10.319, 13.112], [2.469, 7.542, 7.406], [9.342, 5.638, 5.477], [9.45, 6.241, 11.46], [4.397, 0.822, 11.839], [9.357, 4.074, 5.924], [6.7, 7.83, 8.39], [0.802, 9.751, 7.404], [1.559, 6.183, 9.796], [0.252, 5.694, 8.886], [4.373, 0.968, 5.826], [9.897, 6.681, 7.885], [2.63, 5.498, 5.942], [10.356, 7.679, 11.724], [3.447, 0.871, 8.828], [7.393, 8.151, 16.428], [0.582, 9.803, 9.99], [3.14, 5.584, 15.765], [3.733, 2.243, 12.293], [7.42, 2.819, 6.646], [1.883, 1.278, 8.644], [3.807, 4.871, 12.733], [0.444, 3.66, 5.836], [4.423, 2.023, 8.263], [1.805, 4.212, 6.568], [0.62, 0.262, 8.644], [4.54, 8.491, 15.067], [3.784, 10.035, 7.966], [9.432, 7.019, 6.345], [6.34, 7.835, 6.812], [5.981, 1.032, 11.544], [8.849, 8.422, 9.958], [4.01, 6.455, 12.318], [9.478, 10.286, 11.974], [8.34, 2.939, 5.238], [7.462, 1.465, 7.579], [0.581, 4.981, 14.929], [3.717, 0.468, 10.396], [4.14, 3.686, 11.691], [6.778, 7.646, 12.273], [4.043, 4.217, 15.953], [3.541, 6.37, 6.991], [8.438, 3.956, 7.322], [6.406, 8.461, 10.908], [2.795, 9.296, 5.668], [6.835, 2.407, 11.438], [5.598, 9.187, 6.248], [7.448, 10.379, 9.397], [0.24, 7.899, 5.802], [9.948, 9.132, 10.95], [7.826, 3.062, 21.744], [4.137, 1.312, 20.177], [3.096, 6.675, 19.417], [2.163, 10.388, 18.592], [7.826, 10.064, 21.744], [3.988, 1.309, 22.241], [9.709, 7.704, 14.941], [1.322, 6.558, 23.336], [7.87, 1.311, 23.701], [10.354, 6.56, 21.942], [10.354, 3.06, 21.944], [0.319, 2.969, 19.619], [2.617, 4.808, 23.712], [1.323, 3.058, 23.337], [3.8, 7.551, 17.815], [7.163, 5.097, 16.918], [10.459, 1.116, 20.093], [7.87, 4.81, 23.699], [6.577, 3.057, 23.331], [4.008, 8.398, 20.175], [9.24, 4.809, 22.228], [4.27, 3.132, 19.126], [2.242, 1.301, 16.877], [0.864, 9.756, 20.061], [0.176, 1.308, 23.757], [1.55, 5.633, 18.459], [8.163, 6.516, 18.759], [5.43, 1.307, 23.762], [5.982, 10.032, 18.497], [9.244, 2.796, 18.388], [1.323, 10.057, 23.337], [0.176, 4.81, 23.758], [2.576, 6.562, 21.755], [4.265, 1.37, 17.653], [1.305, 4.506, 16.671], [9.683, 4.742, 20.036], [6.351, 1.228, 17.314], [10.352, 10.058, 21.945], [2.131, 2.861, 18.699], [1.724, 7.878, 15.603], [5.101, 10.058, 21.949], [6.577, 6.557, 23.33], [2.617, 1.312, 23.713], [5.43, 8.307, 23.762], [7.992, 4.349, 18.558], [9.24, 1.309, 22.229], [1.398, 7.84, 19.69], [2.575, 3.063, 21.753], [7.827, 6.562, 21.744], [10.26, 6.629, 19.102], [9.889, 2.31, 14.265], [2.618, 8.311, 23.71], [3.989, 8.308, 22.239], [0.458, 0.082, 16.453], [8.636, 6.545, 16.263], [5.43, 4.808, 23.762], [7.869, 8.31, 23.698], [0.567, 2.606, 16.694], [4.137, 10.126, 19.17], [9.4, 1.475, 16.28], [0.176, 8.307, 23.759], [5.101, 3.058, 21.949], [4.449, 4.258, 17.51], [6.577, 10.057, 23.331], [9.24, 8.308, 22.228], [8.31, 5.043, 14.666], [6.385, 2.875, 18.699], [9.582, 8.595, 20.041], [5.101, 6.557, 21.947], [3.988, 4.808, 22.24], [2.575, 10.064, 21.754], [3.965, 4.897, 20.075], [2.813, 3.132, 15.91], [9.847, 5.227, 17.373], [5.245, 3.913, 14.951], [9.74, 4.111, 13.927], [7.848, 8.816, 18.53], [3.121, 0.256, 15.461], [5.832, 0.139, 15.435], [9.632, 5.467, 10.043], [9.897, 7.938, 17.529], [6.964, 4.038, 15.398], [2.845, 7.291, 12.978], [0.952, 6.862, 13.729], [8.647, 0.123, 14.82], [7.267, 9.37, 15.035], [0.254, 8.792, 16.104], [8.194, 0.314, 17.502], [8.927, 1.019, 13.212], [3.442, 7.451, 16.044], [7.255, 8.662, 13.397], [7.538, 2.432, 16.105]]}, "structure_after_r2SCAN": {"cell_angstrom": [10.5, 10.5, 29.0], "elements": "O O O O O O Si O Si Si Si O O O O O Si Si Si O O O O O O Si Si Si O O O Si O O O O Si O O O O Si O O O O Si Si O O Si Si O O Si O O O O O Si Si Si Si O O O Si O O O Si O O Hf O O Hf O Hf O O O Hf O Hf O O O O Hf O Hf Hf Hf Hf O O O O O O Hf O O O Hf O Hf O O O O Hf O O Hf Hf O O O Hf O O Hf O Hf O O O Hf Hf O O O Hf Hf O O O O Hf O O O O O Ga Sm O O O O Ga O Sm O Ga Ga O Ga Ga O O", "tags": "10111001101101000101001001100010000101111001000010001111001111100101010121112212222122111221211121121122211112112222121221122112211122122111222111111111111111111111", "positions_angstrom": [[7.831, 2.41, 10.112], [5.072, 6.774, 6.536], [7.943, 6.523, 11.809], [7.907, 2.436, 12.702], [10.182, 5.225, 12.473], [7.881, 7.636, 6.198], [1.552, 8.604, 6.541], [5.573, 6.787, 12.765], [3.095, 5.531, 9.748], [4.148, 9.952, 6.374], [7.298, 8.79, 9.593], [4.015, 6.509, 10.648], [2.979, 3.093, 6.443], [5.799, 3.658, 11.404], [3.766, 5.393, 8.266], [9.77, 1.144, 8.63], [4.413, 2.364, 6.674], [4.495, 10.01, 14.665], [8.202, 1.289, 9.034], [3.267, 4.027, 10.38], [1.189, 4.68, 8.025], [5.832, 3.13, 6.366], [4.357, 10.299, 13.054], [2.469, 7.542, 7.406], [9.342, 5.638, 5.477], [9.456, 6.218, 11.42], [4.436, 0.841, 11.82], [9.357, 4.074, 5.924], [6.7, 7.83, 8.39], [0.802, 9.751, 7.404], [1.566, 6.166, 9.804], [0.252, 5.694, 8.886], [4.373, 0.968, 5.826], [9.897, 6.681, 7.885], [2.63, 5.498, 5.942], [10.354, 7.66, 11.663], [3.447, 0.871, 8.828], [7.488, 8.115, 16.416], [0.605, 9.792, 9.975], [3.268, 5.571, 15.736], [3.776, 2.259, 12.3], [7.42, 2.819, 6.646], [1.883, 1.278, 8.644], [3.794, 4.916, 12.718], [0.444, 3.66, 5.836], [4.423, 2.023, 8.263], [1.805, 4.212, 6.568], [0.62, 0.262, 8.644], [4.66, 8.443, 14.985], [3.784, 10.035, 7.966], [9.432, 7.019, 6.345], [6.34, 7.835, 6.812], [6.015, 1.07, 11.527], [8.857, 8.442, 9.917], [4.073, 6.491, 12.284], [9.497, 10.29, 11.941], [8.34, 2.939, 5.238], [7.462, 1.465, 7.579], [0.758, 4.861, 14.781], [3.733, 0.487, 10.392], [4.174, 3.711, 11.708], [6.823, 7.637, 12.248], [4.156, 4.172, 15.896], [3.541, 6.37, 6.991], [8.438, 3.956, 7.322], [6.421, 8.465, 10.903], [2.795, 9.296, 5.668], [6.88, 2.435, 11.448], [5.598, 9.187, 6.248], [7.435, 10.388, 9.394], [0.24, 7.899, 5.802], [9.954, 9.132, 10.921], [8.232, 2.95, 21.613], [4.419, 1.135, 20.044], [3.35, 6.587, 19.349], [2.316, 10.308, 18.447], [8.232, 9.951, 21.614], [4.394, 1.196, 22.11], [9.791, 7.683, 14.944], [1.728, 6.445, 23.205], [8.276, 1.198, 23.57], [10.76, 6.447, 21.811], [10.759, 2.947, 21.813], [0.376, 2.853, 19.2], [3.023, 4.696, 23.581], [1.729, 2.945, 23.206], [3.907, 7.648, 17.753], [7.32, 4.972, 16.937], [10.536, 1.034, 19.872], [8.276, 4.698, 23.568], [6.983, 2.945, 23.2], [4.41, 8.239, 20.064], [9.646, 4.696, 22.098], [4.351, 3.003, 19.102], [2.401, 1.272, 16.816], [1.022, 9.667, 19.873], [0.582, 1.196, 23.626], [1.809, 5.541, 18.424], [8.371, 6.438, 18.64], [5.836, 1.195, 23.631], [6.068, 9.976, 18.32], [9.12, 2.802, 18.153], [1.729, 9.945, 23.206], [0.582, 4.697, 23.627], [2.982, 6.449, 21.624], [4.378, 1.333, 17.528], [1.472, 4.557, 16.559], [9.902, 4.614, 19.865], [6.431, 1.185, 17.215], [10.758, 9.946, 21.814], [2.34, 2.693, 18.701], [1.811, 7.852, 15.6], [5.507, 9.946, 21.818], [6.982, 6.445, 23.199], [3.023, 1.199, 23.582], [5.835, 8.195, 23.631], [7.94, 4.278, 18.659], [9.646, 1.196, 22.098], [1.672, 7.782, 19.637], [2.981, 2.95, 21.623], [8.233, 6.45, 21.613], [10.495, 6.552, 18.988], [9.979, 2.294, 14.281], [3.024, 8.198, 23.58], [4.395, 8.196, 22.108], [0.567, 0.124, 16.366], [8.738, 6.516, 16.28], [5.836, 4.696, 23.631], [8.275, 8.197, 23.568], [0.669, 2.647, 16.957], [4.268, 9.938, 19.031], [9.471, 1.491, 16.268], [0.581, 8.195, 23.628], [5.507, 2.946, 21.818], [4.541, 4.156, 17.45], [6.983, 9.945, 23.2], [9.646, 8.196, 22.098], [8.428, 5.026, 14.683], [6.459, 2.795, 18.658], [9.834, 8.465, 19.979], [5.507, 6.445, 21.816], [4.394, 4.695, 22.11], [2.981, 9.952, 21.624], [4.31, 4.835, 19.97], [2.902, 3.096, 15.815], [10.172, 5.356, 17.21], [5.353, 3.941, 14.872], [9.817, 4.083, 13.879], [7.966, 8.788, 18.588], [3.225, 0.185, 15.398], [5.932, 0.095, 15.346], [9.619, 5.438, 10.007], [10.056, 8.002, 17.53], [7.07, 3.994, 15.366], [2.972, 7.425, 12.914], [1.043, 6.843, 13.648], [8.756, 0.077, 14.801], [7.384, 9.321, 15.014], [0.344, 8.816, 16.055], [8.302, 0.303, 17.443], [8.989, 1.01, 13.219], [3.543, 7.462, 15.991], [7.34, 8.635, 13.365], [7.568, 2.333, 15.936]]}, "notes_on_the_results": {"known_limit": "Where our DFT code holds a lanthanide's 4f shell in the core, it uses pslibrary's PAW files with an added f projector. That projector was set by agreement with VASP, so a repeat in VASP isn't wholly independent. "}, "run_times": ["melt and quench of 2 cells with the learned potential PET-MAD, 64 runs (164 atoms): 2,119 to 5,181 s each on 4 vCPUs (AMD EPYC, Intel Xeon).", "r²SCAN relaxation in our DFT code, 128 runs (164 atoms): 123 to 855 s each on 16 vCPUs (AMD EPYC, Intel Xeon).", "HSE06 single point in our DFT code, 4 runs (164 atoms): 440 to 937 s each on 16 vCPUs (AMD EPYC, Intel Xeon)."]}